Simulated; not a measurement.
{"formula": "Ba2Au6Sn3", "space_group": "P-62m", "property": "optical response and colour of a metal", "method": {"name": "r²SCAN", "program": "dft", "known_error": "In our tests on 21 metals, its reflectance near 633 nm missed the measured one by 4 percentage points in the median, but by 19 to 28 in copper, TiN and AuAl₂, and in an earlier test by 38 in VN."}, "notes": ["The spectrum is that of independent particles, without local fields or spin–orbit coupling. The free electrons' damping isn't calculated, but taken as 0.1 eV. The transitions between bands are smeared by 0.1 eV, and their lifetimes, which would smooth peaks and dips, are left out.", "A reflectance is a flat surface's at normal incidence, and the colour is that of its mirror reflection in daylight. They and ε are means over polarisations. The film is free-standing and has that mean ε, and the sunlight is AM1.5G. The sphere is far smaller than the wavelength, and a value for a range is a mean over photon energy. The dip is the lowest clear local minimum from 390 to 750 nm, and its place is only rough.", "r²SCAN puts the filled d bands of Au too high, so any transitions from them begin too low, in a true metal by some tenths of an eV.", "The lowest plasmon is taken as the first energy at which ε₁ rises through zero with an ε₂ under 2, or under 5 if that zero is sharp. The strongest peak of energy loss can lie far higher. Over 8 eV ε₁ often grazes zero, so the plasmon can be many eV wide, and another zero could have counted. Its energy hasn't been tested against measurement."], "values": {"unscreened_plasma_energy_of_free_electrons_eV": 3.68, "least_unscreened_plasma_energy_over_polarisations_eV": 3.53, "polarisation_of_plasmon_and_onset": "along c", "lowest_plasmon_eV": 10.62, "interband_onset_eV": null, "reflectance_percent": {"450 nm": 47, "550 nm": 44, "633 nm": 56, "650 nm": 56}, "permittivity_at_633_nm": {"ε1": -5.4, "ε2": 13}, "dip_in_reflectance": {"wavelength_nm": 490, "reflectance_percent": 44}, "interband_ε2": {"0.5 eV": 53, "0.75 eV": 36, "1 eV": 28, "1.25 eV": 23, "1.5 eV": 20, "2 eV": 12, "3 eV": 10, "5 eV": 5.4}, "plasmonic_quality_−ε1/ε2_at_633_nm": 0.41, "colour_CIELAB": {"L*": 74, "a*": 7, "b*": 1, "C*": 7}, "sunlight_absorbed_by_an_opaque_piece_percent": 43, "daylight_through_a_10_nm_film_percent": 38, "width_of_hyperbolic_range_eV": 0.0, "absorption_of_a_small_sphere_in_water_um2_per_um3": {"400 to 700 nm": 22, "700 to 1350 nm": 6.6}, "mean_interband_ε2_from_800_to_2500_nm": 30}, "structure": {"cell": {"a": 8.245, "c": 4.956}, "sites": [["Ba", "2c", "1/3", "2/3", 0], ["Au", "3f", 0.1977, 0, 0], ["Au", "3g", 0.6592, 0, 0.5], ["Sn", "3g", 0.3282, 0, 0.5]], "relaxed_in": "r²SCAN", "starting_structure": "a calculated one from the Alexandria database"}, "ground_state": {"method": "r²SCAN", "program": "dft", "energy_above_hull_meV_per_atom": 55, "magnetic_order": "none"}, "notes_on_the_results": {"notes": ["The free electrons' plasma energy is 3.68 eV (3.5 across c and 4.0 along c). The plasmon is given for light polarised along c, where the crystal conducts best. That polarisation's ε₁ first rises through zero at 2.12 eV, but with an ε₂ of 9.1 that is too damped to count as a plasmon. The lowest zero that is sharp, or has little loss, is the plasmon at 10.62 eV.", "For light polarised along c, the ε₂ of the transitions between bands is already over 1 at 0.3 eV, the lowest energy that is looked at, so no onset is given. A clear window, in which it stays under 1 just above the plasmon, is looked for only where the plasmon lies under 5 eV.", "At 633 nm, by axis, ε is −7.2 + 15i across c and −2.0 + 10i along c. Depending on the polarisation, it reflects 60% across c and 47% along c, a contrast of 13 points.", "The absorption of a small sphere of it in water has no strong, clear peak between 0.5 and 5 eV, but rises to 87 μm² per μm³ by 5 eV. The sphere's plasmon needs ε₁ near −3.5 and a small ε₂.", "From 2.13 eV to 2.69 eV, ε₁ is negative for one polarisation and positive for another, and that is the widest of several such stretches. But to count as hyperbolic it has to be larger in size than ε₂ in both, and no such range is 0.05 eV wide. Within that stretch it comes nearest at 2.22 eV, where ε is −2.4 + 11i across c and 1.9 + 8.5i along c."]}, "run_times": {"this_property": ["r²SCAN single point with independent-particle optics (11 atoms, 243 k-points, 180 bands, k·p interpolation between the k-points): 2.0 min on 4 vCPUs (Intel Xeon)."]}}